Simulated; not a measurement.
{"series": "Wet etching by H₃PO₄, with 3 further water molecules: M(OH)₂(H₂O)–OSi(OH)₃", "what_changes": "the element M", "about": "These values are gathered from the members' own records, and the series may have further members that aren't given here. A pair of members is compared in the methods that have both. The methods disagree on it if two put it in opposite orders, each by more than any stated margin, and it's otherwise too close to tell if one is within that margin. Signs are counted likewise. A percentage is null where the mean size is within the margin. Agreement between methods doesn't show that they're right.", "quantities": [{"quantity": "the free-energy barrier at 25 °C, in kJ/mol, as the largest rise from the separate reactants, their complex or an intermediate", "methods_and_checks": ["Each cluster is a free molecule, whose name gives the bond that breaks after a dash, or as atoms 1 and 2 of its SMILES, and one step's rate isn't a film's etch rate. The functionals' values are def2-TZVPD single points by PySCF 2.15.1, in SMD water unless another continuum is named, on B3LYP-D4's structures, which a learned potential proposed, and with B3LYP-D4's vibrations. Any CCSD(T) is Psi4 1.11's DLPNO, with MP2's correction to the basis limit and ωB97M-V's solvation. The separate reactants are the cluster alone, and the etchant with its waters, each at 1 mol/L but for water, which is pure. Every method's barrier is along the path whose top is the lowest found by ωB97M-V, though it may start from a minimum beside that path, and every method's highest free energy is on that same path, which needn't be the lowest by the other methods. These calculations missed their check against measurements. ωB97M-V's barriers are 13 kJ/mol (17%) off on average for molecules in water, and order 49 of 53 clearly different pairs rightly, but its differences are about as far off as the measured ones are large. Against films' etch rates it's 27 kJ/mol (30%) off for Si, Ge and their compounds, and 44 (54%) too low for metals' oxides. It orders only 24 of 35 clear pairs of films rightly, and wrongly makes nitride faster than silica in dilute HF, and Ge slower than Si in H₂O₂.", "A metal starts with at most four neighbours here, fewer than it has in many solids, and so may react far more easily than its film. Its levels include its uptake of water, which is taken to be fast, so they aren't like for like with a nonmetal's. It can take up only the case's own few waters, which it shares with any second metal, so it may still have too few."], "members": [{"member": "Al(OH)₂(H₂O)–OSi(OH)₃", "note": "Binding first.", "ωB97M-V": 45.9, "PBE0-D3(BJ)": 35.0, "r²SCAN-D4": 44.3, "LC-ωPBE-D3(BJ)": 46.9, "ωB97M-V in C-PCM": 45.5}, {"member": "Ga(OH)₂(H₂O)–OSi(OH)₃", "note": "Binding first.", "ωB97M-V": 30.6, "PBE0-D3(BJ)": 22.4, "r²SCAN-D4": 28.4, "LC-ωPBE-D3(BJ)": 25.4, "ωB97M-V in C-PCM": 35.0}, {"member": "In(OH)₂(H₂O)–OSi(OH)₃", "note": "Binding first.", "ωB97M-V": 45.2, "PBE0-D3(BJ)": 52.9, "r²SCAN-D4": 47.6, "LC-ωPBE-D3(BJ)": 50.8, "ωB97M-V in C-PCM": 36.1}, {"member": "Sc(OH)₂(H₂O)–OSi(OH)₃", "note": "Binding first.", "ωB97M-V": 52.5, "PBE0-D3(BJ)": 47.3, "r²SCAN-D4": 46.0, "LC-ωPBE-D3(BJ)": 49.9, "ωB97M-V in C-PCM": 53.5}, {"member": "Y(OH)₂(H₂O)–OSi(OH)₃", "note": "Binding first.", "ωB97M-V": 42.9, "PBE0-D3(BJ)": 40.6, "r²SCAN-D4": 39.4, "LC-ωPBE-D3(BJ)": 40.9, "ωB97M-V in C-PCM": 41.1}], "agreement": {"margin": 4.0, "all methods": {"on_each_member's_sign": {"agree": 5, "disagree": 0}, "on_each_pair's_order": {"agree": 4, "disagree": 4, "too_close_to_tell": 2}}, "PBE0-D3(BJ) against ωB97M-V": {"on_each_member's_sign": {"agree": 5, "disagree": 0}, "on_each_pair's_order": {"agree": 6, "disagree": 1, "too_close_to_tell": 3}, "mean_difference": -3.78, "mean_absolute_difference_as_percent_of_the_mean_size": 15.8, "mean_absolute_difference_in_changes_between_members_as_percent_of_their_mean_size": 92.1}, "r²SCAN-D4 against ωB97M-V": {"on_each_member's_sign": {"agree": 5, "disagree": 0}, "on_each_pair's_order": {"agree": 5, "disagree": 0, "too_close_to_tell": 5}, "mean_difference": -2.28, "mean_absolute_difference_as_percent_of_the_mean_size": 7.5, "mean_absolute_difference_in_changes_between_members_as_percent_of_their_mean_size": 42.1}, "LC-ωPBE-D3(BJ) against ωB97M-V": {"on_each_member's_sign": {"agree": 5, "disagree": 0}, "on_each_pair's_order": {"agree": 5, "disagree": 0, "too_close_to_tell": 5}, "mean_difference": -0.64, "mean_absolute_difference_as_percent_of_the_mean_size": 7.6, "mean_absolute_difference_in_changes_between_members_as_percent_of_their_mean_size": 53.8}, "ωB97M-V in C-PCM against ωB97M-V": {"on_each_member's_sign": {"agree": 5, "disagree": 0}, "on_each_pair's_order": {"agree": 6, "disagree": 0, "too_close_to_tell": 4}, "mean_difference": -1.18, "mean_absolute_difference_as_percent_of_the_mean_size": 7.7, "mean_absolute_difference_in_changes_between_members_as_percent_of_their_mean_size": 63.7}}}, {"quantity": "the path's highest free energy above the separate reactants at 25 °C, in kJ/mol", "methods_and_checks": ["Each cluster is a free molecule, whose name gives the bond that breaks after a dash, or as atoms 1 and 2 of its SMILES, and one step's rate isn't a film's etch rate. The functionals' values are def2-TZVPD single points by PySCF 2.15.1, in SMD water unless another continuum is named, on B3LYP-D4's structures, which a learned potential proposed, and with B3LYP-D4's vibrations. Any CCSD(T) is Psi4 1.11's DLPNO, with MP2's correction to the basis limit and ωB97M-V's solvation. The separate reactants are the cluster alone, and the etchant with its waters, each at 1 mol/L but for water, which is pure. Every method's barrier is along the path whose top is the lowest found by ωB97M-V, though it may start from a minimum beside that path, and every method's highest free energy is on that same path, which needn't be the lowest by the other methods. These calculations missed their check against measurements. ωB97M-V's barriers are 13 kJ/mol (17%) off on average for molecules in water, and order 49 of 53 clearly different pairs rightly, but its differences are about as far off as the measured ones are large. Against films' etch rates it's 27 kJ/mol (30%) off for Si, Ge and their compounds, and 44 (54%) too low for metals' oxides. It orders only 24 of 35 clear pairs of films rightly, and wrongly makes nitride faster than silica in dilute HF, and Ge slower than Si in H₂O₂.", "A metal starts with at most four neighbours here, fewer than it has in many solids, and so may react far more easily than its film. Its levels include its uptake of water, which is taken to be fast, so they aren't like for like with a nonmetal's. It can take up only the case's own few waters, which it shares with any second metal, so it may still have too few."], "members": [{"member": "Al(OH)₂(H₂O)–OSi(OH)₃", "ωB97M-V": 6.2, "PBE0-D3(BJ)": -0.9, "r²SCAN-D4": -4.7, "LC-ωPBE-D3(BJ)": 5.7, "ωB97M-V in C-PCM": 7.9}, {"member": "Ga(OH)₂(H₂O)–OSi(OH)₃", "ωB97M-V": 2.0, "PBE0-D3(BJ)": -3.0, "r²SCAN-D4": -10.7, "LC-ωPBE-D3(BJ)": 3.1, "ωB97M-V in C-PCM": 4.7}, {"member": "In(OH)₂(H₂O)–OSi(OH)₃", "ωB97M-V": -46.9, "PBE0-D3(BJ)": -34.0, "r²SCAN-D4": -55.6, "LC-ωPBE-D3(BJ)": -38.3, "ωB97M-V in C-PCM": -59.0}, {"member": "Sc(OH)₂(H₂O)–OSi(OH)₃", "ωB97M-V": -67.6, "PBE0-D3(BJ)": -58.1, "r²SCAN-D4": -70.1, "LC-ωPBE-D3(BJ)": -64.5, "ωB97M-V in C-PCM": -60.7}, {"member": "Y(OH)₂(H₂O)–OSi(OH)₃", "ωB97M-V": -104.7, "PBE0-D3(BJ)": -86.1, "r²SCAN-D4": -102.3, "LC-ωPBE-D3(BJ)": -100.0, "ωB97M-V in C-PCM": -123.8}], "agreement": {"margin": 4.0, "all methods": {"on_each_member's_sign": {"agree": 3, "disagree": 2}, "on_each_pair's_order": {"agree": 8, "disagree": 0, "too_close_to_tell": 2}}, "PBE0-D3(BJ) against ωB97M-V": {"on_each_member's_sign": {"agree": 3, "disagree": 0, "too_close_to_tell": 2}, "on_each_pair's_order": {"agree": 9, "disagree": 0, "too_close_to_tell": 1}, "mean_difference": 5.78, "mean_absolute_difference_as_percent_of_the_mean_size": 23.4, "mean_absolute_difference_in_changes_between_members_as_percent_of_their_mean_size": 23.8}, "r²SCAN-D4 against ωB97M-V": {"on_each_member's_sign": {"agree": 3, "disagree": 1, "too_close_to_tell": 1}, "on_each_pair's_order": {"agree": 10, "disagree": 0}, "mean_difference": -6.48, "mean_absolute_difference_as_percent_of_the_mean_size": 16.4, "mean_absolute_difference_in_changes_between_members_as_percent_of_their_mean_size": 13.2}, "LC-ωPBE-D3(BJ) against ωB97M-V": {"on_each_member's_sign": {"agree": 4, "disagree": 0, "too_close_to_tell": 1}, "on_each_pair's_order": {"agree": 9, "disagree": 0, "too_close_to_tell": 1}, "mean_difference": 3.4, "mean_absolute_difference_as_percent_of_the_mean_size": 7.9, "mean_absolute_difference_in_changes_between_members_as_percent_of_their_mean_size": 7.5}, "ωB97M-V in C-PCM against ωB97M-V": {"on_each_member's_sign": {"agree": 4, "disagree": 0, "too_close_to_tell": 1}, "on_each_pair's_order": {"agree": 8, "disagree": 0, "too_close_to_tell": 2}, "mean_difference": -3.98, "mean_absolute_difference_as_percent_of_the_mean_size": 18.7, "mean_absolute_difference_in_changes_between_members_as_percent_of_their_mean_size": 22.9}}}, {"quantity": "the free energy of the whole reaction with the neutral reagent, between separate molecules with no explicit water at 25 °C, in kJ/mol", "methods_and_checks": ["Each cluster is a free molecule, whose name gives the bond that breaks after a dash, or as atoms 1 and 2 of its SMILES, and one step's rate isn't a film's etch rate. The functionals' values are def2-TZVPD single points by PySCF 2.15.1, in SMD water unless another continuum is named, on B3LYP-D4's structures, which a learned potential proposed, and with B3LYP-D4's vibrations. Any CCSD(T) is Psi4 1.11's DLPNO, with MP2's correction to the basis limit and ωB97M-V's solvation. The separate reactants are the cluster alone, and the etchant with its waters, each at 1 mol/L but for water, which is pure.", "Against eight measured equilibria, ωB97M-V's net reactions are 28 kJ/mol (109%) too favourable for the four in which HF replaces a borate's OH, and 6 (47%) off on average for the rest."], "members": [{"member": "Al(OH)₂(H₂O)–OSi(OH)₃", "ωB97M-V": -21.4, "PBE0-D3(BJ)": -22.6, "r²SCAN-D4": -21.8, "LC-ωPBE-D3(BJ)": -22.6, "CCSD(T)": -21.9, "ωB97M-V in C-PCM": -20.3}, {"member": "Ga(OH)₂(H₂O)–OSi(OH)₃", "ωB97M-V": -25.1, "PBE0-D3(BJ)": -26.4, "r²SCAN-D4": -25.4, "LC-ωPBE-D3(BJ)": -26.1, "CCSD(T)": -24.0, "ωB97M-V in C-PCM": -23.8}, {"member": "In(OH)₂(H₂O)–OSi(OH)₃", "ωB97M-V": -31.8, "PBE0-D3(BJ)": -33.2, "r²SCAN-D4": -33.1, "LC-ωPBE-D3(BJ)": -31.8, "CCSD(T)": -29.9, "ωB97M-V in C-PCM": -19.9}, {"member": "Sc(OH)₂(H₂O)–OSi(OH)₃", "ωB97M-V": -40.0, "PBE0-D3(BJ)": -42.3, "r²SCAN-D4": -41.5, "LC-ωPBE-D3(BJ)": -43.5, "CCSD(T)": -39.7, "ωB97M-V in C-PCM": -28.4}, {"member": "Y(OH)₂(H₂O)–OSi(OH)₃", "note": "The form of O=P(O)(O)[O][Y]([OH])([OH])<-[OH2] that is used has O(P) and OH₂(Y) in place of the named form's OH(P) and OH(Y), since none was found that is clearly lower by ωB97M-V.", "ωB97M-V": -52.4, "PBE0-D3(BJ)": -53.5, "r²SCAN-D4": -51.4, "LC-ωPBE-D3(BJ)": -57.2, "CCSD(T)": -51.8, "ωB97M-V in C-PCM": -20.6}], "agreement": {"margin": 4.0, "all methods": {"on_each_member's_sign": {"agree": 5, "disagree": 0}, "on_each_pair's_order": {"agree": 3, "disagree": 1, "too_close_to_tell": 6}}, "PBE0-D3(BJ) against ωB97M-V": {"on_each_member's_sign": {"agree": 5, "disagree": 0}, "on_each_pair's_order": {"agree": 9, "disagree": 0, "too_close_to_tell": 1}, "mean_difference": -1.46, "mean_absolute_difference_as_percent_of_the_mean_size": 4.3, "mean_absolute_difference_in_changes_between_members_as_percent_of_their_mean_size": 3.4}, "r²SCAN-D4 against ωB97M-V": {"on_each_member's_sign": {"agree": 5, "disagree": 0}, "on_each_pair's_order": {"agree": 9, "disagree": 0, "too_close_to_tell": 1}, "mean_difference": -0.5, "mean_absolute_difference_as_percent_of_the_mean_size": 2.6, "mean_absolute_difference_in_changes_between_members_as_percent_of_their_mean_size": 7.8}, "LC-ωPBE-D3(BJ) against ωB97M-V": {"on_each_member's_sign": {"agree": 5, "disagree": 0}, "on_each_pair's_order": {"agree": 9, "disagree": 0, "too_close_to_tell": 1}, "mean_difference": -2.1, "mean_absolute_difference_as_percent_of_the_mean_size": 6.2, "mean_absolute_difference_in_changes_between_members_as_percent_of_their_mean_size": 15.7}, "CCSD(T) against ωB97M-V": {"on_each_member's_sign": {"agree": 5, "disagree": 0}, "on_each_pair's_order": {"agree": 9, "disagree": 0, "too_close_to_tell": 1}, "mean_difference": 0.68, "mean_absolute_difference_as_percent_of_the_mean_size": 2.6, "mean_absolute_difference_in_changes_between_members_as_percent_of_their_mean_size": 7.3}, "ωB97M-V in C-PCM against ωB97M-V": {"on_each_member's_sign": {"agree": 5, "disagree": 0}, "on_each_pair's_order": {"agree": 3, "disagree": 1, "too_close_to_tell": 6}, "mean_difference": 11.5, "mean_absolute_difference_as_percent_of_the_mean_size": 33.8, "mean_absolute_difference_in_changes_between_members_as_percent_of_their_mean_size": 93.6}}}]}